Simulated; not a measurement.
{"formula": "K2FeP2S6", "space_group": "P2_1/c", "property": "magnetic ground state among collinear orders", "method": {"name": "r²SCAN", "program": "dft", "known_error": "On insulators without a U in our tests, it told rightly whether a magnet has a net moment or is an antiferromagnet in 124 of 135, missed measured ordered moments by 0.4 μB on average, and gave an order to 9 of 22 that really have none. Its competing phases and elements may have used one too. Put on one zero, their energies agreed within 0.13 meV per atom in nine of ten, but about one magnetic run in fifty ended in another state."}, "notes": ["The moments are spins alone, and a site's is that within a sphere whose radius is about 0.4 of its atom's shortest bond.", "A label such as S1 counts that element's sites, in the structure's order."], "caution": "Some of these results are doubtful; see the notes after them.", "structure": {"cell": {"a": 6.042, "b": 12.295, "c": 8.55, "beta": 121.59}, "sites": [["K", "4e", 0.3224, 0.1885, 0.5377], ["Fe", "2a", 0, 0, 0], ["P", "4e", 0.346, 0.5325, 0.3654], ["S", "4e", 0.0696, 0.0841, 0.7566], ["S", "4e", 0.1984, 0.663, 0.4244], ["S", "4e", 0.4493, 0.0601, 0.2576]], "relaxed_in": "r²SCAN", "starting_structure": "a measured one from the Crystallography Open Database"}, "values": {"magnetic_order": "antiferromagnetic", "kind_of_order_is_decided_in_this_method": true, "net_moment_μB_per_formula_unit": 0.0, "site_moments_μB": {"Fe": [3.48, -3.48], "S1": [0.03, -0.03], "S2": [0.03, -0.03], "S3": [0.04, -0.04]}, "list_of_orders": [{"order": "the ground state's order (spins opposed in all of the Fe–Fe pairs at 6.04 Å, all at 7.45 Å and all at 7.49 Å)", "energy_meV_per_magnetic_atom": -7.3}, {"order": "spins opposed in all of the Fe–Fe pairs at 6.04 Å, all at 7.45 Å and half at 7.49 Å", "energy_meV_per_magnetic_atom": -7.2}, {"order": "spins opposed in all of the Fe–Fe pairs at 6.04 Å, all at 7.45 Å and none at 7.49 Å", "energy_meV_per_magnetic_atom": -7.1}, {"order": "spins opposed in all of the Fe–Fe pairs at 6.04 Å, none at 7.45 Å and half at 7.49 Å", "energy_meV_per_magnetic_atom": -6.6}, {"order": "parallel spins", "energy_meV_per_magnetic_atom": 0}]}, "ground_state": {"method": "r²SCAN", "program": "dft", "energy_above_hull_meV_per_atom": 0}, "notes_on_the_results": {"notes": ["By their coarse meshes of k-points, the list's energies can be several meV off.", "Spins are opposed in all of the Fe–Fe pairs at 6.04 Å and in all at 7.45 Å. The spins form alternating (1 0 −2) layers, 4.2 Å apart. With its spins parallel, the net moment is 4.00 μB per formula unit, which counts the spin outside the spheres too.", "This is the lowest state found from nine collinear starts. The list's distances and energies, per Fe, are from rougher runs with fewer k-points, on the structure relaxed from parallel spins. With the full k-points, and relaxed only where that promised a gain, this state lies 7.3 meV per Fe below parallel spins. Relaxing this order promised next to no gain, so its structure is the one to which the parallel start relaxed. The list leaves out further states, from −1.0 up.", "Without a U, the gap in r²SCAN of a compound with moments on an open d shell can be several times too narrow."]}}